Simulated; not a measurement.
{"formula": "ZrS2", "space_group": "P6_3mc", "property": "relaxed structure and formation energy", "method": {"name": "r²SCAN+rVV10", "program": "dft", "known_error": "On layered crystals in our tests, it missed measured formation enthalpies by 0.08 eV per atom and volumes by 1.9% on average. Its competing phases and elements may have used any of our builds. Put on one zero, their energies agreed within 0.13 meV per atom in nine of ten, but about one magnetic run in fifty ended in another state."}, "notes": ["A learned potential took the relaxation's first steps, and DFT finished it. No distortion of lower symmetry was looked for, except any that an order of spins or orbitals brings, so the crystal may be unstable against one.", "The hull is built from a list of measured and predicted phases of these elements, in the same method. Most of those were relaxed by a learned potential and then loosely by DFT, which in a few left the potential's cell as it was.", "In our tests the cohesive energies of 22 transition metals missed by 0.4 eV per atom on average, and a compound carries its elements' errors in proportion.", "A label such as S1 counts that element's sites, in the structure's order.", "The formation energy is relative to ω-Zr (lower in r²SCAN+rVV10 than its usual form) and orthorhombic S₈.", "The gap in r²SCAN+rVV10 is typically 20 to 30% too narrow, by our tests."], "structure": {"cell": {"a": 3.677, "c": 11.854}, "sites": [["Zr", "2b", "1/3", "2/3", 0], ["S", "2a", 0, 0, 0.1216], ["S", "2b", "1/3", "2/3", 0.3785]], "relaxed_in": "r²SCAN+rVV10", "before_relaxation": {"source": "a calculated one from the Open Quantum Materials Database", "space_group": "P6_3mc", "cell": {"a": 3.678, "c": 12.272}, "sites": [["Zr", "2b", "1/3", "2/3", 0], ["S", "2a", 0, 0, 0.1193], ["S", "2b", "1/3", "2/3", 0.3806]]}}, "values": {"formation_energy_eV_per_atom": -1.792, "energy_above_hull_meV_per_atom": 0, "cohesive_energy_eV_per_atom": 5.84, "band_gap_eV": 1.28, "gap_is_direct": false, "least_direct_gap_eV": 1.83, "density_g_per_cm3": 3.72, "volume_Å3_per_atom": 23.13, "magnetic_order": "none", "dimensions_of_bonding": 2, "is_polar": true, "nearest_neighbours_Å": {"Zr–S": 2.57}, "neighbours": {"Zr": "6 S at 2.57 Å [ZrS₆ octahedron]", "S1": "3 Zr at 2.57 Å", "S2": "3 Zr at 2.57 Å"}, "shortest_distances_of_other_pairs_Å": {"Zr–Zr": 3.68}, "lowest_mixture_of_other_formulas": [{"formula": "Zr13S24", "space_group": "P-1", "share_of_atoms": 0.822, "formation_energy_eV_per_atom": -1.806, "structure_is_by_analogy": true}, {"formula": "ZrS3", "space_group": "P2_1/m", "share_of_atoms": 0.178, "formation_energy_eV_per_atom": -1.439, "structure_is_from": "the Materials Project"}], "energy_above_that_mixture_meV_per_atom": -51}, "measured": ["Measured on ZrS2 (P-3m1): band gap 1.82 eV.", "Measured on ZrS2 (1T octahedral layered, P-3m1): band gap 1.68 eV.", "Measured on ZrS2 (P-3m1): cohesive energy 5.98 eV per atom (heats of formation).", "Measured on ZrS2 (hexagonal, P-3m1): density 3.82 g/cm³ (298 K).", "Measured on ZrS2 (hexagonal, P-3m1): density 3.82 g/cm³ (theoretical density).", "Measured on ZrS2 (phase not stated): density 3.87 g/cm³ (hexagonal).", "Measured on ZrS2 (P-3m1): formation enthalpy -135.3 kcal/mol, or -1.956 eV/atom (298 K).", "Measured on ZrS2 (P-3m1): formation enthalpy -135.3 kcal/mol (298 K).", "Measured on ZrS2 (hexagonal, P-3m1): formation enthalpy -577.4 kJ/mol, or -1.995 eV/atom (298 K)."], "notes_on_the_results": {"notes": ["Through its 6 S, Zr shares edges with 6 Zr.", "The strongest bonds, judged by their lengths, form layers, and the shortest contact between those is S–S at 3.71 Å.", "Another structure of this formula, in space group P-3m1, lies 4 meV per atom below the crystal, which counts as a tie, and has nearly the same volume.", "No moments survive from a start with parallel spins.", "The band gap is indirect, from a point near k = (0.07, 0.04, 0) to M. The least direct gap lies at Γ. Here k is in the reciprocal axes of the conventional cell."]}, "run_times": {"relaxation_and_ground_state": ["The learned potential PET-MAD, first guess at the structure, which DFT may not use (6 atoms): 11 s on 4 vCPUs (AMD EPYC).", "r²SCAN+rVV10 single point (6 atoms, 72 k-points, spin-polarised): 8 s on 4 vCPUs (AMD EPYC).", "r²SCAN+rVV10 relaxation, 2 runs (6 atoms): 7 s (72 k-points, 7 steps) and 14 s (400 k-points, 5 steps) on 4 vCPUs (AMD EPYC).", "r²SCAN+rVV10 single point with band energies, 3 runs (6 atoms, 72 k-points): from 4 s (bands at 24 k-points) to 7 s (bands at 28 k-points) on 4 vCPUs (AMD EPYC), summing to 17 s.", "Together these used 3.8 vCPU-minutes."]}}